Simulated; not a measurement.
{"formula": "Sr2LaPaN4", "space_group": "P2/m", "property": "relaxed structure and formation energy", "method": {"name": "r²SCAN", "program": "dft", "known_error": "On compounds of Pa to Cm in our tests, with or without rVV10, it missed over 50 measured formation enthalpies by 0.07 to 0.08 eV per atom and 147 volumes by 2.2% on average. Its competing phases and elements may have used any of our builds. Put on one zero, their energies agreed within 0.13 meV per atom in nine of ten, but about one magnetic run in fifty ended in another state."}, "notes": ["A learned potential took the relaxation's first steps, and DFT finished it. No distortion of lower symmetry was looked for, except any that an order of spins or orbitals brings, so the crystal may be unstable against one.", "The values with spin–orbit coupling rest on a further run, with no atom moved. All the others leave it out. With Pa to Cm we haven't tested the coupling's effect on the formation energy against measurement, and it can differ much between functionals and between programs.", "The hull is built from a list of measured and predicted phases of these elements, in the same method. Most of those were relaxed by a learned potential and then loosely by DFT, which in a few left the potential's cell as it was.", "In our tests the cohesive energies of Th to Cm missed by up to 1 eV per atom.", "A label such as Sr1 counts that element's sites, in the structure's order.", "Our list of phases has no other structure of this formula, so none was compared.", "Few compounds of Pa have been made, so a missing competing phase is likelier than usual.", "Protactinium has no stable isotope, so this crystal is radioactive.", "With spin–orbit coupling a gap in r²SCAN is usually too narrow, so it needn't be nearer the real one than the gap without."], "values": {"formation_energy_eV_per_atom": -1.483, "energy_above_hull_meV_per_atom": 23, "cohesive_energy_eV_per_atom": 5.61, "band_gap_eV": 0.99, "gap_is_direct": false, "least_direct_gap_eV": 1.02, "density_g_per_cm3": 7.03, "volume_Å3_per_atom": 17.75, "magnetic_order": "none", "formation_energy_with_spin_orbit_eV_per_atom": -1.494, "band_gap_with_spin_orbit_eV": 0.84, "least_direct_gap_with_spin_orbit_eV": 0.86, "dimensions_of_bonding": 3, "is_polar": false, "nearest_neighbours_Å": {"Pa–N": 2.26, "La–N": 2.57, "Sr–N": 2.67}, "neighbours": {"Sr1": "6 N (4 at 2.79 and 2 at 2.97 Å) [SrN₆ octahedron, angles 83 to 97°]", "Sr2": "6 N (2 at 2.67 and 4 at 2.69 Å) [SrN₆ octahedron, angles 79 to 101°]", "La": "6 N at 2.57 Å, 6 Sr (2 at 3.68 and 4 at 3.69 Å), 2 La at 3.69 Å and 4 Pa at 3.69 Å [LaN₆ octahedron, angles 78 to 102°]", "Pa": "6 N (2 at 2.26 and 4 at 2.43 Å), 6 Sr (2 at 3.68 and 4 at 3.69 Å), 2 Pa at 3.69 Å and 4 La at 3.69 Å [PaN₆ octahedron, angles 81 to 99°]", "N1": "1 Pa at 2.26 Å, 2 La at 2.57 Å and 3 Sr (2 at 2.69 and 1 at 2.97 Å)", "N2": "2 Pa at 2.43 Å, 1 La at 2.57 Å and 3 Sr (1 at 2.67 and 2 at 2.79 Å)"}, "shortest_distances_of_other_pairs_Å": {"Sr–Sr": 3.69}, "lowest_mixture_of_other_formulas": [{"formula": "Sr2PaN3", "space_group": "Fddd", "share_of_atoms": 0.75, "formation_energy_eV_per_atom": -1.497, "structure_is_from": "Alexandria"}, {"formula": "LaN", "space_group": "I4mm", "share_of_atoms": 0.25, "formation_energy_eV_per_atom": -1.531, "structure_is_from": "our own calculations"}], "energy_above_that_mixture_meV_per_atom": 23}, "structure": {"cell": {"a": 6.389, "b": 3.69, "c": 6.394, "beta": 109.61}, "sites": [["Sr", "1a", 0, 0, 0], ["Sr", "1f", 0, 0.5, 0.5], ["La", "1e", 0.5, 0.5, 0], ["Pa", "1g", 0.5, 0, 0.5], ["N", "2m", 0.2955, 0, 0.7275], ["N", "2n", 0.2895, 0.5, 0.2798]], "relaxed_in": "r²SCAN", "before_relaxation": {"source": "a calculated one from the Alexandria database", "space_group": "P2/m", "cell": {"a": 6.41, "b": 3.704, "c": 6.411, "beta": 109.55}, "sites": [["Sr", "1a", 0, 0, 0], ["Sr", "1f", 0, 0.5, 0.5], ["La", "1e", 0.5, 0.5, 0], ["Pa", "1g", 0.5, 0, 0.5], ["N", "2m", 0.2961, 0, 0.7287], ["N", "2n", 0.2915, 0.5, 0.2808]]}}, "notes_on_the_results": {"notes": ["Through its 6 N, Sr1 shares edges with 6 Sr, 4 La and 2 Pa, and corners with 6 Pa. Through its 6 N, Sr2 shares edges with 6 Sr, 2 La and 4 Pa, and corners with 6 La. Through its 6 N, La shares edges with 6 Sr, 2 La and 4 Pa, and corners with 6 Sr. Through its 6 N, Pa shares edges with 6 Sr, 4 La and 2 Pa, and corners with 6 Sr.", "The formation energy is relative to fcc Sr (ferromagnetic in r²SCAN, unlike the real metal; the moments lower that metal by about 8 meV per Sr atom), double hcp La, tetragonal Pa and N₂ molecules.", "The LaN in the mixture lies 12 meV per atom below a measured form, which is in space group Fm-3m (COD 1537959).", "No moments survive from a start with parallel spins.", "The band gap is indirect, from Γ to the zone-boundary point k = (0.5, 0.5, −0.5). The least direct gap lies at Γ. Here k is in the reciprocal axes of the conventional cell.", "At its size, the gap in r²SCAN is typically 20 to 40% too narrow, by our tests, and can be under half the real one."]}, "run_times": {"relaxation_and_ground_state": ["The learned potential PET-MAD, first guess at the structure, which DFT may not use (8 atoms): 13 s on 4 vCPUs (AMD EPYC).", "r²SCAN single point, 3 runs (8 atoms): from 11 s (80 k-points) to 19 s (250 k-points) on 4 vCPUs (Intel Xeon), summing to 43 s.", "r²SCAN relaxation (8 atoms, 120 k-points, 6 steps): 19 s on 4 vCPUs (Intel Xeon).", "r²SCAN single point with band energies (8 atoms, 144 k-points, bands at 249 k-points): 12 s on 16 vCPUs (Intel Xeon).", "r²SCAN single point with band energies (8 atoms, 144 k-points, bands at 10 k-points): 15 s on 4 vCPUs (Intel Xeon).", "r²SCAN+SOC single point with band energies, 2 runs (8 atoms, 80 k-points): 11 s (bands at 13 k-points) and 21 s (with a search for the band edges over many further k-points) on 16 vCPUs (Intel Xeon).", "Together these used 18 vCPU-minutes."]}}